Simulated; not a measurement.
{"property": "adsorption energy", "adsorbate": "NMe3", "adsorbate_name": "trimethylamine", "adsorbate_formula": "C3H9N", "surface": "bare β-Mo₂N(001)", "series": ["Adsorption of ammonia and the methylamines on bare β-Mo₂N(001), changing the number of methyl groups", "Adsorption of NMe3 on the bare (100) faces of cubic nitrides and carbides, changing the compound"], "definition": "The energy of the slab with one adsorbate, less those of the relaxed clean slab and the free adsorbate, so that a negative one means binding. It has no zero-point, thermal or spin–orbit term.", "method": "Plane-wave PAW DFT, with a dipole correction and Gaussian smearing of 0.2 eV, extrapolated to none. r²SCAN+rVV10 relaxed the slabs at a cutoff of 570 eV with a shifted 2×2 mesh, and their energies are single points with a Γ-centred 3×3 mesh. rev-vdW-DF2 and vdW-DF2 each relaxed the lowest structure and its references again, with no search of its own (so a looser form may be lower in it) and with the slab scaled to its own lattice, at 510 eV (570 for vdW-DF2). The free adsorbate is in a box, at Γ with 0.01 eV of smearing, relaxed from a conformer that the learned potential OrbMol chose. The DFT code's cutoffs are the middle of a smooth edge, and its single points have its search for lower electronic states. The slab's runs have no spin, though r²SCAN+rVV10 would lower the clean one's free energy at this smearing by 0.04 eV by making it magnetic, which is probably an artefact.", "slab": "The slab was cut from the bulk crystal, with 4 atomic layers. The lowest 2 are held at the bulk's places. The best arrangements from annealing with the learned potential PET-MAD-S were at most 0.01 eV lower in DFT. Its cell has 64 Mo and 32 N, and one adsorbate on one side, which is 0.69 per nm².", "search": "The learned potential PET-MAD with D3 and another learned potential proposed poses from 240 starts and 48 further moves. DFT took a few steps in 10 trials, and went on to relax 4. The search was for the whole molecule, and didn't look for its reactions, whose products may lie much lower. Starts were put in contact, so a barrier may lie between the gas and a structure here.", "known_errors": "Against 5 measured energies of small molecules on RuO₂, IrO₂ and TiN, r²SCAN+rVV10 failed our check. It missed them by 0.47 eV on average (41% of their mean), mostly binding too strongly. The other methods' errors in the energies were 31% in rev-vdW-DF2, 17% in vdW-DF2 and 36% in RPBE. Against the RPA on its own structures, on Cu, Ru, Mo and TiN, r²SCAN+rVV10 bound molecules more strongly by 0.42 eV on average (44%, in 38 cases), and atoms and radicals by 0.45 eV (12%, in 17). rev-vdW-DF2 did so by 21% and 13%. In 70 random cases, two searches that were at least as thorough as this one differed by over 0.05 eV in five (by up to 1.2 eV, or about 50%), and in a sixth only one of them found a minimum with the molecule whole. So a lower structure is missed in a few per cent or more. In 25 cases, 1.3 to 2 times the area moved the energy by 0.02 eV on average (1%), and 0.19 at most. On ten metallic faces two more held layers moved CO's and O's energies by 0.06 eV on average (2%), and by 0.13 at most.", "notes": ["The energies here count from a higher, metastable form."], "adsorption_energy_eV": {"r²SCAN+rVV10": -1.49, "rev-vdW-DF2": -1.33, "vdW-DF2": -1.1}, "agreement": "The 3 functionals agree on the sign. They span 0.39 eV, or 26% of r²SCAN+rVV10's value.", "log10_of_the_desorption_rate_per_s": {"about": "Only an estimate, which takes the binding energy for the barrier. Its prefactor of 1e16 per second is assumed, and could be off by two or three powers of ten. Each 0.1 eV of error in the energy is about another, and r²SCAN+rVV10 mostly binds too strongly, so the true rate is probably higher, and may lie outside the range. A reaction may come first.", "150 °C": {"r²SCAN+rVV10": -2, "range_over_the_functionals": [-2, 3]}, "300 °C": {"r²SCAN+rVV10": 3, "range_over_the_functionals": [3, 6]}}, "in_r²SCAN+rVV10": {"geometry": {"about": "A bond here is a distance within 0.4 Å of the sum of two covalent radii, or 0.3 Å with H.", "binding": "Its N is bonded to 1 Mo of the surface.", "bonds_to_the_surface": {"adsorbate N (which had bonds to 3 C) to surface Mo (which had 3 N among its neighbours)": {"ang": [2.37], "bond_index_ICOBI": [0.33]}}, "height_of_its_lowest_N_over_the_outermost_Mo_and_N_ang": 2.29, "its_most_changed_bonds_free_and_adsorbed_ang": {"C–N": [[1.449, 1.478], [1.45, 1.478], [1.449, 1.476]]}, "angles_free_and_adsorbed_deg": {"at its bonded N": [[110.8, 110.8, 110.8], [107.6, 107.8, 107.9]]}, "largest_move_in_the_slab_but_for_H_ang": {"N": 0.08}, "shortest_distance_to_its_periodic_images_ang": 7.92}, "parts_of_the_energy_eV": {"straining_the_slab": 0.13, "straining_the_adsorbate": 0.06, "joining_the_two_in_those_shapes": -1.68}, "rVV10's_term_within_the_whole_eV": -0.46, "bader_charges_e": {"net_on_the_adsorbate's_atoms": -0.01, "at_its_closest_bonds_before_and_after": {"adsorbate N (which had bonds to 3 C)": [-1.03, -1.05], "surface Mo (which had 3 N among its neighbours)": [0.94, 1.04]}}, "dipole_of_the_free_adsorbate_debye": 0.49, "work_function_clean_and_covered_eV": [3.79, 3.15], "d_band_centre_of_the_clean_site_from_the_fermi_level_eV": {"Mo": -0.35}, "other_relaxed_structures": [{"binding": "Its N is bonded to 1 Mo of the surface.", "closest_bonds": ["adsorbate N (which had bonds to 3 C) to surface Mo (which had 2 N among its neighbours), 2.43 Å"], "energy_from_the_same_zero_eV": -1.37}, {"binding": "1 of its H is bonded to 1 Mo of the surface.", "closest_bonds": ["adsorbate H (which had bonds to 1 C) to surface Mo (which had 2 N among its neighbours), 2.15 Å"], "energy_from_the_same_zero_eV": -0.75}], "structure": {"about": "In Å, from the slab's nearest atom, with z along the outward normal.", "cell_ang": [[12.014, 0.0, 0.0], [0.0, 12.014, 0.0], [0.0, 0.0, 27.0]], "adsorbate": ["C 1.01 0.69 2.99", "N -0.04 -0.14 2.37", "C 0.18 -1.53 2.82", "C -1.35 0.31 2.89", "H 1.99 0.37 2.65", "H 0.87 1.74 2.71", "H 0.96 0.60 4.09", "H -0.61 -2.17 2.41", "H 0.14 -1.59 3.91", "H 1.15 -1.88 2.47", "H -1.52 1.34 2.59", "H -1.37 0.23 3.98", "H -2.13 -0.33 2.48"], "nearest_atoms_of_the_slab": ["Mo 0.00 0.00 0.00", "N -1.53 -1.50 0.16", "N 1.51 1.53 0.17", "Mo -0.01 -3.01 -0.17", "Mo -3.03 0.01 -0.17", "Mo 3.02 0.03 -0.17", "Mo 0.01 3.04 -0.16", "Mo 3.00 -2.98 -0.07", "N 1.50 -4.49 0.24", "Mo -3.00 3.02 -0.07", "Mo -3.04 -3.02 -0.07", "Mo 3.03 3.05 -0.07", "N -4.51 1.53 0.24"]}}, "as_the_other_functionals_relaxed_it": {"rev-vdW-DF2": {"lattice_longer_by_percent": 0.3, "bond_from_its_N_to_Mo_ang": 2.38}, "vdW-DF2": {"lattice_longer_by_percent": 2.9, "bond_from_its_N_to_Mo_ang": 2.5}}, "orbital_levels_from_the_vacuum_eV": {"about": "An empty level within 1.2 eV of the vacuum is left out.", "r²SCAN+rVV10": {"free_adsorbate": {"highest_filled": -5.11}}}, "runs_below": "They are those on the slab with its adsorbate, and any that ran out of memory. The references' had like inputs, and are left out with their warnings. The first steps were stopped after six on purpose, which the DFT code can call a failure.", "run_times": ["relaxations with a learned potential, and not DFT (109 atoms): 15 s on one shared H100.", "search for poses with the learned potential PET-MAD-S 1.6.0 and D3 (109 atoms): 561 s on 16 vCPUs (Intel Xeon).", "r²SCAN+rVV10 first steps from several poses in the DFT code, 3 runs (109 atoms): 970 to 1,673 s each on 8 vCPUs (AMD EPYC).", "r²SCAN+rVV10 relaxation, 4 runs (109 atoms): 852 to 1,670 s each on 8 vCPUs (AMD EPYC, Intel Xeon).", "r²SCAN+rVV10 single point, 3 runs (109 atoms): 252 to 463 s each on 16 vCPUs (AMD EPYC).", "rev-vdW-DF2 relaxation (109 atoms): 1,340 s on 8 vCPUs (Intel Xeon).", "rev-vdW-DF2 single point (109 atoms): 120 s on 16 vCPUs (Intel Xeon).", "vdW-DF2 relaxation (109 atoms): 1,118 s on 8 vCPUs (AMD EPYC).", "vdW-DF2 single point (109 atoms): 142 s on 16 vCPUs (AMD EPYC)."]}